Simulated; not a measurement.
{"step": "a step that breaks O154–Al275, Al196–O234 and O217–Al276 and forms Ga138–O154, O152–Al230, O155–Al213, O181–Al276, Al196–O225 and Al275–F286, which the search gave in place of Al–O + HF → Al–F + H–O", "site": "one of the stack's own Al–O bonds", "place": "1.6 Å into the amorphous Al₂O₃ from interface 1, the Ga face, (0001), of GaN under Al₂O₃", "stack": "Al₂O₃ on GaN(0001)", "model": "The clean cell has 285 atoms and is 11.5 × 11.5 Å in the plane. It repeats 13 Å of GaN and 11 Å of amorphous Al₂O₃, with no vacuum. The cell is a periodic stack of 13 Å of GaN(0001), at its own r²SCAN lattice in the plane, and 11 Å of amorphous Al₂O₃, of about 3.2 g/cm³. The channel's two faces have 14 Ga–O, 12 N–Al, 3 N–H and 1 Ga–H bonds. The film has just enough oxygen to close every shell. The learned potentials NEP89 and PET-MAD melted the film and cooled it over about 110 ps, with restraints that kept the faces' chosen bonds, the layers and a small dipole, and hindered its crystallising. It was chosen from several such quenches for a clean gap and a weak field in the channel, in r²SCAN. r²SCAN made and undid 24 defects in it, to let it settle, and relaxed its atoms and its period. A real interface has many local structures, and this is only one model. The disorder of so small a cell leaves a built-in field of about 0.9 V/nm in the film, in HSE06, which shifts its levels with depth. The Al₂O₃ has partly ordered, following the crystal, with its O in five planes, so it is no true glass, though its band edges are taken as the glass's.", "method": "Plane-wave PAW DFT in our DFT code, with waves that fade out about a cutoff of 510 eV and end at 561, the one k-point (¼, ¼, ¼) and 0.01 eV of Gaussian smearing. A model of springs sketched routes for this step, with its possible partners and the sides from which they meet. PET-MAD and another learned potential followed those, and proposed 2 routes. The meta-GGA r²SCAN took a single point at each one's top, and relaxed the ends of each, with all atoms free in a fixed lattice. It ran a climbing-image nudged elastic band of five inner images on 1 of them. That path dipped under an end, so it was run again from the dip. The screened hybrid HSE06 then relaxed that route's ends and band again. The values in the double range-separated hybrid HISS are single points on HSE06's structures. The values in r²SCAN+rVV10 and the GGA RPBE are single points on r²SCAN's structures. The periodic images of each stage's fitted dipole are removed by this study's own model of layered dielectrics. Every functional's start, top and end were solved with a search for lower electronic states. This is one step at one site of one model, and another mechanism can be lower. The energies have no vibrations, tunnelling or temperature.", "known_errors": "Against 10 measured activation energies of H₂'s reaction with dangling bonds and of the H's loss, with zero-point terms, HSE06 was 0.35 eV off on average (16% of their size). That missed our marks, but beat predicting no change between like cases. The others' mean misses were: HISS 0.36 eV (17%), r²SCAN 0.39 eV (18%). At the Si and Ge of a channel, its barriers counted from H₂ in the gas were on average 0.33 eV too low (21%), and its energies to free an H atom 0.48 eV too high (18%). Some of the measured barriers count from H₂ dissolved in the oxide, which could move that first error by 0.1 eV (6%) either way. Those are all in Si, SiGe, SiC or SiO₂, and no other material's, passivant's or step's energy was checked. In 162 cases drawn at random, a wider search from another seed found a top over 0.1 eV lower in r²SCAN for 11, by up to 1.05 eV (65% of its barrier). In 124 cases, VASP's r²SCAN barrier on the same structures differed by 0.01 eV on average (0.9%).", "notes": ["The path was begun for the named step, so a more direct one between these ends can be much lower.", "In HSE06 and r²SCAN the step between the relaxed ends differs from its name, as F286–H287 is parted at both ends and O154–H287 is bonded at both ends.", "The two paths differ in whether Al182–O239 changes, so some of the functionals' spread may come from that."], "conventions": "The reaction energy is the end's less the start's. Each is this route's own local minimum, with the reactants or the products side by side, and their lowest form can lie well under it. Atoms keep their numbers in the clean stack, but for added ones and the site's own H, which follow those, and z runs across the layers. Each near atom is given in one periodic image, so a bond may cross the cell's edge. An IAO charge is an atom's charge in our DFT code's intrinsic atomic orbitals.", "bonds_in_HSE06": {"broken": ["O154–Al275", "Al196–O234", "O217–Al276"], "formed": ["Ga138–O154", "O152–Al230", "O155–Al213", "O181–Al276", "Al196–O225", "Al275–F286"]}, "barrier_eV": {"HSE06": 0.98, "HISS": 1.05, "r²SCAN": 0.97, "r²SCAN+rVV10": 0.95, "RPBE": 0.9}, "reverse_barrier_eV": {"HSE06": 1.24, "HISS": 1.32, "r²SCAN": 1.18, "r²SCAN+rVV10": 1.17, "RPBE": 1.05}, "reaction_energy_eV": {"HSE06": -0.26, "HISS": -0.27, "r²SCAN": -0.22, "r²SCAN+rVV10": -0.21, "RPBE": -0.15}, "eV over the neutral site alone and HF in the gas": {"start": {"HSE06": 0.43, "HISS": 0.28, "r²SCAN": 0.25, "r²SCAN+rVV10": 0.07, "RPBE": 1.3}, "top": {"HSE06": 1.41, "HISS": 1.33, "r²SCAN": 1.21, "r²SCAN+rVV10": 1.03, "RPBE": 2.21}, "end": {"HSE06": 0.17, "HISS": 0.01, "r²SCAN": 0.03, "r²SCAN+rVV10": -0.14, "RPBE": 1.15}}, "agreement_of_the_functionals": {"spread_of_the_barrier": "0.15 eV, or 15% of HSE06's barrier", "all_give_the_reaction_energy_one_sign": true}, "paths": {"HSE06": {"distance_along_it_angstrom": [0.0, 1.0, 2.19, 3.29, 4.24, 5.29, 6.32], "uncorrected_energy_eV": [0.0, 0.15, 0.68, 0.98, 0.6, -0.11, -0.26], "lengths_angstrom": {"Ga138–O154": [3.85, 3.79, 3.32, 2.6, 2.06, 1.93, 1.92], "O152–Al230": [2.95, 2.91, 2.51, 2.22, 2.07, 2.0, 2.05], "O154–Al275": [1.92, 1.97, 2.52, 3.28, 3.75, 3.96, 4.24], "O155–Al213": [2.77, 2.3, 2.1, 2.07, 2.06, 2.0, 1.96], "O181–Al276": [3.2, 3.29, 3.09, 2.83, 2.58, 2.12, 1.97], "Al196–O225": [2.98, 2.85, 2.16, 1.98, 1.91, 1.86, 1.86], "Al196–O234": [1.98, 2.21, 2.71, 2.83, 2.94, 3.06, 3.16], "O217–Al276": [2.04, 2.71, 3.02, 3.12, 3.19, 3.28, 3.39], "Al275–F286": [3.3, 3.37, 3.43, 3.09, 2.48, 1.87, 1.89], "F286–H287": [1.42, 1.42, 1.49, 1.45, 1.41, 1.55, 1.73]}}, "r²SCAN": {"distance_along_it_angstrom": [0.0, 1.12, 2.17, 3.32, 4.4, 5.29, 6.4], "uncorrected_energy_eV": [0.0, 0.15, 0.62, 0.96, 0.49, -0.06, -0.22], "lengths_angstrom": {"Ga138–O154": [3.83, 3.75, 3.31, 2.56, 2.03, 1.93, 1.92], "O152–Al230": [2.95, 2.85, 2.49, 2.2, 2.05, 2.0, 2.05], "O154–Al275": [1.93, 2.0, 2.51, 3.29, 3.74, 3.95, 4.25], "O155–Al213": [2.76, 2.22, 2.09, 2.06, 2.04, 1.99, 1.96], "O181–Al276": [3.21, 3.29, 3.09, 2.82, 2.54, 2.11, 1.96], "Al182–O239": [2.27, 2.31, 2.38, 2.42, 2.44, 2.48, 2.58], "Al196–O225": [2.97, 2.79, 2.17, 1.97, 1.9, 1.86, 1.86], "Al196–O234": [1.98, 2.29, 2.7, 2.83, 2.95, 3.06, 3.16], "O217–Al276": [2.06, 2.8, 3.03, 3.14, 3.22, 3.29, 3.4], "Al275–F286": [3.33, 3.4, 3.45, 3.06, 2.3, 1.87, 1.89], "F286–H287": [1.43, 1.45, 1.5, 1.45, 1.43, 1.56, 1.77]}}}, "rates": {"about": "Estimates as (kT/h) exp(−barrier/kT), with any zero-point term above, and with no entropy or tunnelling. They are for atoms that already lie as at that end, so the supply of a reactant isn't in them. A barrier under 0.15 eV has none, nor has a path with no top between its ends, or an end that is held or that lies over a dip. The isotope ratio is from the harmonic partition functions of the modes above. An error of 0.1 eV is a factor of 18 at 125 °C, and of 6 at 400 °C.", "forward at 125 °C": {"log10_per_second": {"HSE06": 0.5, "HISS": -0.4, "r²SCAN": 0.6, "r²SCAN+rVV10": 0.9, "RPBE": 1.5}, "spread_in_decades": 1.9}, "forward at 400 °C": {"log10_per_second": {"HSE06": 5.8, "HISS": 5.3, "r²SCAN": 5.9, "r²SCAN+rVV10": 6.0, "RPBE": 6.4}, "spread_in_decades": 1.1}, "reverse at 125 °C": {"log10_per_second": {"HSE06": -2.8, "HISS": -3.8, "r²SCAN": -2.0, "r²SCAN+rVV10": -1.9, "RPBE": -0.4}, "spread_in_decades": 3.4}, "reverse at 400 °C": {"log10_per_second": {"HSE06": 3.9, "HISS": 3.3, "r²SCAN": 4.3, "r²SCAN+rVV10": 4.4, "RPBE": 5.3}, "spread_in_decades": 2.0}}, "electrons_in_HSE06": {"gap of GaN, eV": 3.21, "start": {"iao_charges": {"F286": -0.48, "H287": 0.39, "O154": -0.79, "Al275": 1.31}}, "top": {"iao_charges": {"F286": -0.5, "H287": 0.39, "O154": -0.83, "Al275": 1.34}}, "end": {"iao_charges": {"F286": -0.48, "H287": 0.4, "O154": -0.75, "Al275": 1.32}}}, "ends_in_HSE06": {"start": [{"atom": "F286", "bonds_angstrom": {"Ga139": 1.968}}, {"atom": "H287", "bonds_angstrom": {"O154": 0.994}}, {"atom": "O154", "bonds_angstrom": {"H287": 0.994, "Al276": 1.79, "Al275": 1.924}, "bond_angles_degrees": [100.1, 103.1, 148.8]}, {"atom": "Al275", "bonds_angstrom": {"O176": 1.862, "O165": 1.878, "O151": 1.88, "O154": 1.924, "O197": 2.076}}], "end": [{"atom": "F286", "bonds_angstrom": {"Al275": 1.89, "Ga139": 1.973}, "bond_angles_degrees": [128.1]}, {"atom": "H287", "bonds_angstrom": {"O154": 0.961}}, {"atom": "O154", "bonds_angstrom": {"H287": 0.961, "Al276": 1.813, "Ga138": 1.918}, "bond_angles_degrees": [106.8, 122.1, 125.5]}, {"atom": "Al275", "bonds_angstrom": {"O151": 1.867, "O176": 1.87, "O165": 1.881, "F286": 1.89, "O197": 2.008, "O267": 2.235}}]}, "near_atoms_in_HSE06_angstrom": {"start": {"H287": [0.03, 0.67, 0.33], "O154": [-0.77, 0.23, 0.71], "F286": [0.82, 1.15, -0.75], "Al276": [-0.14, -1.35, 1.27], "Ga139": [-0.49, 0.78, -2.17], "N124": [0.76, -0.58, -2.64], "O206": [1.62, -1.44, 1.64], "O157": [3.07, -0.09, -0.24], "Al275": [-1.88, 1.77, 1.04], "Ga138": [0.25, -2.32, -1.99], "O197": [-0.25, 2.28, 2.22], "Ga142": [2.51, 0.06, -1.99], "O153": [0.05, -2.47, -0.15], "O234": [-1.44, -2.55, 1.72], "O151": [-1.17, 3.15, -0.02], "N134": [-2.32, 0.22, -2.53], "O267": [-2.97, -0.02, 2.07], "Al214": [3.17, -1.51, 0.79], "O165": [-3.3, 1.42, -0.14], "N125": [-0.16, 2.6, -2.66], "O158": [1.62, 3.47, 0.03], "Ga143": [1.56, 3.07, -1.86], "Al230": [0.17, 3.72, 1.22], "O217": [-0.18, -1.2, 3.3], "N129": [2.89, 1.84, -2.62], "Al211": [-4.24, 0.13, 0.61], "O176": [-3.02, 2.7, 2.19], "Al196": [-0.56, -3.99, 0.69], "O181": [0.3, -4.34, 2.31], "O225": [-1.11, 4.81, 2.0], "Al213": [1.77, -5.08, 1.51], "O152": [0.83, -5.07, -0.01], "Al186": [-2.82, 4.44, 2.29], "O155": [3.9, -5.68, -0.17]}, "top, those over 0.1 Å from the start": {"H287": [0.0, 0.0, 0.0], "O154": [-0.61, -0.77, -0.08], "F286": [0.51, 1.23, -0.58], "Al276": [-0.03, -2.03, 0.95], "Ga139": [-0.53, 0.73, -2.09], "O206": [1.51, -1.59, 1.71], "O157": [2.97, -0.09, -0.18], "Al275": [-2.0, 1.98, 1.05], "Ga138": [0.2, -2.4, -1.92], "O197": [-0.4, 2.26, 2.09], "O153": [0.14, -3.31, -0.2], "O234": [-1.36, -2.45, 1.96], "O151": [-1.25, 3.23, -0.08], "O267": [-2.85, 0.11, 2.04], "O158": [1.68, 3.35, -0.01], "Al230": [0.17, 3.78, 1.04], "O217": [-0.24, -1.04, 3.91], "O176": [-3.11, 2.83, 2.18], "Al196": [-0.5, -4.84, 0.71], "O181": [0.54, -4.51, 2.18], "O225": [-1.23, 4.98, 1.77], "Al213": [2.08, -5.26, 1.27], "O152": [0.87, -5.77, -0.05], "Al186": [-2.88, 4.56, 2.29], "O155": [3.62, -5.47, -0.1]}, "end, those over 0.1 Å from the start": {"H287": [0.31, -0.51, 0.01], "O154": [0.47, -1.44, -0.16], "F286": [-0.85, 0.76, -0.13], "Al276": [0.29, -2.7, 1.13], "Ga139": [-0.67, 0.77, -2.1], "N124": [0.69, -0.49, -2.59], "O206": [1.66, -1.84, 1.94], "O157": [2.92, -0.01, -0.17], "Al275": [-1.94, 1.87, 0.94], "Ga138": [0.19, -2.33, -1.84], "O197": [-0.34, 2.26, 2.09], "O153": [0.01, -3.73, -0.32], "O234": [-1.22, -2.34, 1.93], "O151": [-1.29, 3.3, -0.05], "N134": [-2.44, 0.25, -2.59], "O267": [-2.82, 0.1, 1.99], "Al214": [3.04, -1.44, 0.87], "O165": [-3.41, 1.47, -0.16], "O158": [1.66, 3.12, -0.01], "Al230": [0.2, 3.71, 1.04], "O217": [-0.22, -1.07, 4.05], "Al196": [-0.57, -5.14, 0.62], "O181": [0.51, -4.45, 2.01], "O225": [-1.21, 4.96, 1.86], "Al213": [2.13, -5.37, 1.19], "O152": [0.89, -6.03, -0.03], "O155": [3.59, -5.48, -0.13]}}, "other_routes_in_r²SCAN": ["Its start relaxed to quite another structure."], "run_times": ["r²SCAN relaxation in our DFT code (285 atoms): 92 s on 16 vCPUs (AMD EPYC).", "r²SCAN single point with a search for lower states in our DFT code (285 atoms): 141 s on 16 vCPUs (AMD EPYC).", "sketches of the reaction's routes from a model of springs: 3 s on 2 vCPUs (Intel Xeon).", "searches for saddles and their ends with a learned potential, and not DFT (287 atoms): 61 s on one shared H100.", "r²SCAN single point in our DFT code, 2 runs (287 atoms): 82 to 379 s each on 16 vCPUs (AMD EPYC, Intel Xeon).", "r²SCAN relaxation of a reaction's end in our DFT code, 4 runs (287 atoms): 194 to 372 s each on 16 vCPUs (AMD EPYC 9755, Intel Xeon).", "search of the reaction's routes with the learned potential PET-MAD (287 atoms): 1,164 s on 16 vCPUs (AMD EPYC).", "r²SCAN elastic band in our DFT code (287 atoms): 5,685 s on 16 vCPUs (Intel Xeon).", "r²SCAN relaxation of a reaction's end in our DFT code, 2 runs (287 atoms): 11 to 13 s each on one H100.", "r²SCAN elastic band in our DFT code (287 atoms): 40 s on one H100.", "r²SCAN single point with a search for lower states in our DFT code, 3 runs (287 atoms): 14 to 15 s each on one H100.", "HSE06 relaxation in our DFT code (285 atoms): 342 s on 16 vCPUs (AMD EPYC).", "HSE06 single point with a search for lower states in our DFT code (285 atoms): 611 s on 32 vCPUs (AMD EPYC).", "HSE06 relaxation of a reaction's end in our DFT code, 2 runs (287 atoms): 17 to 19 s each on one H100.", "HSE06 elastic band in our DFT code (287 atoms): 113 s on one H100.", "HSE06 single point with a search for lower states in our DFT code, 3 runs (287 atoms): 40 to 50 s each on one H100.", "HISS single point with a search for lower states in our DFT code, 3 runs (287 atoms): 70 to 95 s each on one H100.", "HISS single point with a search for lower states in our DFT code (285 atoms): 607 s on 32 vCPUs (AMD EPYC).", "RPBE single point with a search for lower states in our DFT code, 3 runs (287 atoms): 12 to 17 s each on one H100.", "RPBE single point with a search for lower states in our DFT code (285 atoms): 323 s on 16 vCPUs (Intel Xeon).", "r²SCAN+rVV10 single point with a search for lower states in our DFT code, 3 runs (287 atoms): 13 s each on one H100.", "r²SCAN+rVV10 single point with a search for lower states in our DFT code (285 atoms): 280 s on 16 vCPUs (Intel Xeon)."]}